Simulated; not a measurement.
{"formula": "Y2Ni3Rh", "space_group": "R-3m", "property": "relaxed structure and formation energy", "method": {"name": "r²SCAN", "program": "dft", "known_error": "On alloys and other crystals with few anions or none in our tests, it missed measured formation enthalpies by 0.05 eV per atom and volumes by 1.5% on average. Its competing phases and elements may have used any of our builds. Put on one zero, their energies agreed within 0.13 meV per atom in nine of ten, but about one magnetic run in fifty ended in another state."}, "notes": ["A learned potential took the relaxation's first steps, and DFT finished it. No distortion of lower symmetry was looked for, except any that an order of spins or orbitals brings, so the crystal may be unstable against one.", "The hull is built from a list of measured and predicted phases of these elements, in the same method. Most of those were relaxed by a learned potential and then loosely by DFT, which in a few left the potential's cell as it was.", "In our tests the cohesive energies of 22 transition metals missed by 0.4 eV per atom on average, and a compound carries its elements' errors in proportion.", "The states at the Fermi level are averaged over about 0.1 eV.", "The formation energy is relative to hcp Y (ferromagnetic in r²SCAN, unlike the real metal; the moments lower that metal by about 40 meV per Y atom), ferromagnetic fcc Ni and fcc Rh.", "Our list of phases has no other structure of this formula, so none was compared."], "values": {"formation_energy_eV_per_atom": -0.488, "energy_above_hull_meV_per_atom": 36, "cohesive_energy_eV_per_atom": 5.09, "band_gap_eV": 0.0, "states_at_fermi_level_per_eV_per_atom": 0.98, "unenhanced_sommerfeld_coefficient_mJ_per_K2_per_mol_of_atoms": 2.31, "density_g_per_cm3": 8.05, "volume_Å3_per_atom": 15.7, "magnetic_order": "none", "dimensions_of_bonding": 3, "is_polar": false, "nearest_neighbours_Å": {"Ni–Ni": 2.51, "Ni–Rh": 2.6, "Y–Rh": 2.96}, "neighbours": {"Y": "3 Rh at 2.96 Å, 9 Ni (6 at 2.97 and 3 at 3.09 Å) and 4 Y (3 at 3.12 and 1 at 3.16 Å)", "Ni": "4 Ni at 2.51 Å, 2 Rh at 2.60 Å and 6 Y (4 at 2.97 and 2 at 3.09 Å) [icosahedron]", "Rh": "6 Ni at 2.60 Å and 6 Y at 2.96 Å [icosahedron]"}, "lowest_mixture_of_other_formulas": [{"formula": "YNi3", "space_group": "R-3m", "share_of_atoms": 0.667, "formation_energy_eV_per_atom": -0.349, "structure_is_from": "the Materials Project"}, {"formula": "YRh", "space_group": "Pm-3m", "share_of_atoms": 0.333, "formation_energy_eV_per_atom": -0.874, "structure_is_from": "the Materials Project"}], "energy_above_that_mixture_meV_per_atom": 36}, "structure": {"cell": {"a": 5.027, "c": 12.917}, "sites": [["Y", "6c", 0, 0, 0.3776], ["Ni", "9d", 0.5, 0, 0.5], ["Rh", "3a", 0, 0, 0]], "relaxed_in": "r²SCAN", "before_relaxation": {"source": "a calculated one from the Alexandria database", "space_group": "R-3m", "cell": {"a": 5.081, "c": 13.027}, "sites": [["Y", "6c", 0, 0, 0.3772], ["Ni", "9d", 0.5, 0, 0.5], ["Rh", "3a", 0, 0, 0]]}}, "notes_on_the_results": {"notes": ["The relaxed crystal is itself among the listed phases, one from Alexandria.", "No lower state came from starting with parallel or opposed spins."]}, "run_times": {"relaxation_and_ground_state": ["The learned potential PET-OMat, first guess at the structure, which DFT may not use (6 atoms): 14 s on 4 vCPUs (AMD EPYC).", "r²SCAN single point, 17 runs: from 4 s (6 atoms, 8×8×8 k-mesh, light settings) to 34 s (6 atoms, 7×7×7 k-mesh, spin-polarised, light settings) on 4 vCPUs, summing to 3.9 min.", "r²SCAN single point, 3 runs (12 atoms, spin-polarised, light settings): from 12 s (256 k-points) to 20 s (196 k-points) on 16 vCPUs, summing to 49 s.", "r²SCAN relaxation (6 atoms, 432 k-points, 5 steps): 13 s on 4 vCPUs (Intel Xeon Platinum 8488C).", "r²SCAN single point with band energies (6 atoms, 448 k-points, bands at 247 k-points): 19 s on 4 vCPUs (Intel Xeon 6975P-C).", "Together these used 32 vCPU-minutes."]}}